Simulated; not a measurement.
{"formula": "NaBi2Cl7", "space_group": "P-1", "property": "Bader charges", "method": {"name": "r²SCAN+rVV10, with Bader's analysis of the density", "program": "our DFT code", "known_error": "In our tests on over 100 crystals, our DFT code's and VASP's mean charges of an element differed by 0.01 e in the median, and by about 0.3 e at most, in perchlorates, where our DFT code's match a calculation with all the electrons."}, "notes": ["Sites are numbered by element in the order of the structure's list, and are given only where an element's atoms differ by 0.05 e or more.", "A Bader charge is not an oxidation state: in a salt it's usually smaller, and in an alloy it also counts how the atoms share the space.", "Our own script averages the atoms' charges, and gives any maximum of the density on a bond between two like atoms of a non-metal or metalloid to those atoms.", "The values leave out spin–orbit coupling.", "The remaining notes are on the crystal's structure and ground state.", "Without spin–orbit coupling, the gap in r²SCAN+rVV10 of a compound of Pb, Bi or Po can be far wider than the real one, as it is in PbTe and Bi₂Te₃.", "With spin–orbit coupling a gap in r²SCAN+rVV10 is usually too narrow, so it needn't be nearer the real one than the gap without."], "structure": {"cell": {"a": 6.864, "b": 8.478, "c": 10.557, "alpha": 75.06, "beta": 72.52, "gamma": 73.3}, "sites": [["Na", "2i", 0.0751, 0.1409, 0.1037], ["Bi", "2i", 0.3181, 0.6261, 0.1624], ["Bi", "2i", 0.4178, 0.2489, 0.5388], ["Cl", "2i", 0.0899, 0.2585, 0.7971], ["Cl", "2i", 0.1627, 0.3496, 0.3789], ["Cl", "2i", 0.2607, 0.4395, 0.0064], ["Cl", "2i", 0.28, 0.9517, 0.6131], ["Cl", "2i", 0.2999, 0.8706, 0.9571], ["Cl", "2i", 0.2991, 0.8783, 0.287], ["Cl", "2i", 0.3632, 0.5435, 0.6534]], "relaxed_in": "r²SCAN+rVV10", "starting_structure": "a calculated one from the Open Quantum Materials Database"}, "values": {"mean_charges_e": {"Na": 0.91, "Bi": 1.77, "Cl": -0.64}, "charges_of_unlike_sites_e": {"Cl1": -0.64, "Cl2": -0.61, "Cl3": -0.66, "Cl4": -0.6, "Cl5": -0.66, "Cl6": -0.66, "Cl7": -0.63}, "mean_basin_volumes_Å3": {"Na": 11.1, "Bi": 20.3, "Cl": 31.7}}, "ground_state": {"method": "r²SCAN+rVV10", "program": "our DFT code", "energy_above_hull_meV_per_atom": 26, "magnetic_order": "none"}, "run_times": {"this_property": ["Our DFT code, r²SCAN+rVV10 single point with Bader charges (20 atoms, 72 k-points): 33 s on 16 vCPUs (Intel Xeon)."]}}